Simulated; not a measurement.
{"step": "Sc(CH3CH(CH2)CH3)Cl2* → ScCl2* + CH3CH(CH2)CH3*", "abbreviations": {"CH3CH(CH2)CH3": "isobutyl, C4H9"}, "face": "Al₃Sc(111)", "about": "Part of a network of reactions for the thermal atomic layer deposition of Al3Sc on itself. The slab was cut from the crystal at rev-vdW-DF2's lattice (a = 4.094 Å), and is 7.3 Å thick, with its lowest 50% of atoms held and Al and Sc outermost. In rev-vdW-DF2 it had the lowest surface energy of 9 endings of 5 low-index faces that aren't polar, each in its smallest cell, at chemical potentials midway between those of the film's equilibria with its two neighbouring solids. In rev-vdW-DF2's tests of this slab with Cl, CO and an adatom, a finer k-mesh than the energies' moved an energy of adsorption by up to 0.03 eV (2.3%), a wider cell (where the site was the same) by 0.04 eV (2.8%), and more held layers by 0.11 eV (7.6%), where the percentages are of those energies' mean size.", "method": "Plane-wave PAW DFT in our DFT code. rev-vdW-DF2 made the structures and vibrations, from starts that learned potentials proposed, and r²SCAN+rVV10, optB88-vdW and RPBE are single points on those structures. optB88-vdW is close kin to rev-vdW-DF2, so their agreement shows little, and RPBE has no dispersion, so it binds large fragments too weakly. A star marks what is adsorbed. Each fragment is alone in its cell on a clean face, where a film that grows is crowded and rough. Energies are electronic, with no zero-point energy unless they say so. The slab is Al48Sc16, with its lowest 32 atoms held, in a cell of 1.16 nm² by 25 Å, with a dipole correction. Its k-mesh is 2×2 shifted for structures and 3×3 shifted for energies, which are extrapolated from a Gaussian smearing of 0.2 eV. Each energy had a search for lower electronic states. rev-vdW-DF2's also tested for a magnet, and the other methods have spin only where it found one. Wavenumbers are with the slab held still, so by the reduced mass the stretch of a bond to one of its atoms is too low, by up to about half where that atom is much the lighter. Reactants and products are each at their lowest found, and apart, from runs that aren't among those timed here. Atoms count as bonded within 1.22 times the sum of their covalent radii plus 0.1 Å, and hollows of different stacking aren't told apart.", "search": "The learned potential PET-MAD began 18 scans and 40 guesses with the bonds half made, and refined the lowest, which it also tried at 24 other places. Another learned potential climbed from 32 copies of the lowest tops. DFT tried 4 of the lowest paths, and a lower one may exist. Moves between sites and conformers are taken to be faster than the step. One calculator jumped between all these structures, which is the likely cause of any warning on its trajectory's energy.", "known_errors": ["Against 15 barriers of small molecules on Ru, Rh, Ir and NiAl, derived from measurements (three are those of functionals that match molecular beams, one of them RPBE), the mean absolute error was 0.41 eV (46% of the mean size) in rev-vdW-DF2, 0.50 (55%) in r²SCAN+rVV10, 0.35 (39%) in optB88-vdW and 0.16 (18%) in RPBE. On average rev-vdW-DF2 put the 7 from the gas 0.56 eV (77%) too low, the 5 splittings on the surface 0.29 eV (31%) too low and the 3 recombinations 0.28 eV (22%) too high. In rev-vdW-DF2, 29 differences between them of over 0.2 eV (0.87 on average) were 58% off, and 86% had the right sign. So rev-vdW-DF2 missed our pass mark (0.2 eV and 25%, with differences under 50% off and 85% right in sign). RPBE met it. Trends between faces are barely tested. No measured case had a halogen, a precursor or a large ligand, or was on Mo or a silicide.", "In all 26 whole reactions that were checked against tabulated enthalpies (of metal halides, carbonyls and RuO₄), all four methods put the way from the gaseous precursor to the film too far uphill, by a mean 1.6 to 1.9 eV a molecule (47% to 57% of the mean size). Their spread doesn't show this error, and how it's shared among the steps is unknown.", "A random 162 steps were searched again on PET-MAD alone, about three times as hard and from another seed. In rev-vdW-DF2 its top was over 0.1 eV lower (about 14% of a typical barrier) in 24, and that much higher in 11. Only 10 of the lower ones were converged saddles that lead to the products, and those were at most 0.5 eV lower.", "As a test of the program alone, VASP made r²SCAN+rVV10 single points on the same structures for 1099 steps of smaller fragments without spin. Its barriers differed from our DFT code's by a mean 0.004 eV (0.6% of their mean size), and by at most 0.03."], "outcome": "The top is a saddle that was converged on DFT's forces, with a negative curvature along its mode. DFT relaxations from its two sides gave the structures before and after it. Those could stop at 0.05 eV/Å, so either may be a shelf and no true minimum. The Sc–C distance is already 2.84 Å in the minimum before this saddle, which is past what counts as a bond. ", "top_above_the_reactants_eV": {"rev-vdW-DF2": 0.19, "r²SCAN+rVV10": 0.17, "optB88-vdW": 0.26, "RPBE": 0.34, "range": "0.17 eV, 71% of their mean size (0.09 eV without RPBE)"}, "reaction_energy_eV": {"rev-vdW-DF2": 0.12, "r²SCAN+rVV10": 0.12, "optB88-vdW": 0.19, "RPBE": 0.17, "range": "0.07 eV, 47% of their mean size (0.07 eV without RPBE)", "signs": "agree"}, "rates": {"about": "By transition-state theory, at kT/h over the highest in free energy of the top and the two sides, with no tunnelling, diffusion or count of equivalent paths. Where two fragments meet, a constant is per site, and is to be multiplied by both coverages. The adsorbate's atoms vibrate harmonically on a rigid slab, with imaginary modes and those under 50 cm⁻¹ raised to that, which understates the entropy of what is loosely bound.", "°C": [200, 300, 400], "forward": {"rev-vdW-DF2_zero_point_change_to_the_top_eV": -0.01, "rev-vdW-DF2_prefactor_over_the_top_at_300_°C_per_s": "1.3e+12", "log10_rate_constant_per_s": {"rev-vdW-DF2": [10.2, 10.5, 10.8], "r²SCAN+rVV10": [10.4, 10.7, 10.9], "optB88-vdW": [9.5, 9.9, 10.3], "RPBE": [8.7, 9.3, 9.7], "range": [1.7, 1.4, 1.2], "range_without_RPBE": [0.9, 0.8, 0.6]}}, "backward": {"rev-vdW-DF2_zero_point_change_to_the_top_eV": -0.03, "rev-vdW-DF2_prefactor_over_the_top_at_300_°C_per_s": "1.7e+12", "log10_rate_constant_per_s": {"rev-vdW-DF2": [11.7, 11.8, 11.9], "r²SCAN+rVV10": [12.0, 12.1, 12.1], "optB88-vdW": [11.8, 11.9, 11.9], "RPBE": [10.8, 11.0, 11.2], "range": [1.2, 1.1, 0.9], "range_without_RPBE": [0.3, 0.3, 0.2]}}}, "in_rev-vdW-DF2": {"apart": {"Sc(CH3CH(CH2)CH3)Cl2*": "Sc to 3 Al and 1 Sc; C to 1 Sc; H to 1 Sc; Cl to 1 Sc (×2)", "ScCl2*": "Sc to 3 Al and 2 Sc; Cl to 1 Sc (×2)", "CH3CH(CH2)CH3*": "C to 1 Al and 1 Sc; C to 1 Sc; H to 1 Sc"}, "along_the_path": {"before": {"eV_against_the_top_on_the_structures_mesh": -0.13, "parting_Sc1–C7_Å": 2.84, "bonded": "Sc to 3 Al and 2 Sc; C to 1 Al and 1 Sc; C to 1 Sc; H to 1 Sc; Cl to 1 Sc (×2)"}, "top": {"eV_against_the_top_on_the_structures_mesh": 0.0, "parting_Sc1–C7_Å": 3.0, "bonded": "Sc to 3 Al and 2 Sc; C to 1 Sc (×2); H to 1 Sc; Cl to 1 Sc (×2)"}, "after": {"eV_against_the_top_on_the_structures_mesh": -0.07, "parting_Sc1–C7_Å": 3.44, "bonded": "Sc to 3 Al and 2 Sc; C to 1 Al and 1 Sc; C to 1 Sc; H to 1 Sc; Cl to 1 Sc (×2)"}}, "at_the_top": {"bonds_to_the_slab_Å": {"Sc1–Al(s)": [2.73, 2.89, 2.9], "Sc1–Sc(s)": [3.61, 3.62], "C2–Sc(s)": [2.47], "C5–Sc(s)": [2.64], "H6–Sc(s)": [2.07], "Cl15–Sc(s)": [2.66], "Cl16–Sc(s)": [2.69]}, "own_bonds_Å": {"C2–C5": 1.53, "C5–H6": 1.15, "C5–C7": 1.53, "C5–C11": 1.53, "Sc1–Cl15": 2.46, "Sc1–Cl16": 2.44}, "bader_charge_e": -0.74, "bader_charges_e": {"Sc1": 1.46, "C2": -0.58, "C5": 0.03, "C7": -0.01, "C11": 0.03, "Cl15": -0.74, "Cl16": -0.74}, "work_function_eV": {"clean": 4.43, "with_it": 3.87}, "d_band_centre_of_the_bonded_atoms_when_clean_eV": 1.95, "largest_move_of_a_slab_atom_Å": 0.35, "wavenumbers_cm-1": "36i 61 63 69 71 88 109 119 132 141 167 203 244 276 279 308 321 375 400 500 520 793 869 929 946 1009 1031 1117 1138 1167 1221 1308 1358 1375 1421 1434 1437 1468 1494 2451 2835 2881 2899 2907 2926 2983 2998 3005", "structure_Å": "Sc1 0.00 0.00 1.96; C2 3.23 -3.48 1.85; H3 2.34 -4.06 2.16; H4 4.08 -4.11 2.19; C5 3.27 -2.14 2.59; H6 3.43 -1.23 1.91; C7 1.95 -1.84 3.32; H8 1.85 -2.45 4.23; H9 1.09 -2.10 2.67; H10 1.91 -0.78 3.64; C11 4.46 -2.03 3.54; H12 4.52 -1.03 4.00; H13 5.41 -2.21 3.00; H14 4.38 -2.78 4.35; Cl15 -1.92 -1.36 2.66; Cl16 0.20 2.33 2.67; Sc(s) 0.29 3.08 0.08; Sc(s) -2.52 -1.78 0.10; Al(s) 0.32 -1.90 -0.21; Al(s) -1.30 0.75 -0.32; Al(s) 1.85 0.66 -0.16; Sc(s) 3.21 -1.90 -0.04"}}, "run_times": ["a search for a fragment's poses with the learned potential PET-MAD (80 atoms): 617 s on 16 vCPUs (AMD EPYC).", "a search for a step's saddles with the learned potential PET-MAD (80 atoms): 1,287 s on 16 vCPUs (AMD EPYC).", "rev-vdW-DF2 search for a saddle and its ends in our DFT code, with the learned potential PET-MAD choosing the steps, 3 runs (80 atoms): 128 to 1,329 s each on 16 vCPUs (AMD EPYC, Intel Xeon).", "rev-vdW-DF2 relaxation of a slab in our DFT code (64 atoms): 17 s on 16 vCPUs (AMD EPYC).", "rev-vdW-DF2 single point on a slab in our DFT code, with a search for lower electronic states, 3 runs (64 to 80 atoms): 14 to 273 s each on 16 vCPUs (AMD EPYC, Intel Xeon).", "r²SCAN+rVV10 single point on a slab in our DFT code, with a search for lower electronic states, 2 runs (64 to 80 atoms): 59 to 70 s each on 16 vCPUs (AMD EPYC).", "optB88-vdW single point on a slab in our DFT code, with a search for lower electronic states, 2 runs (64 to 80 atoms): 23 to 68 s each on 16 vCPUs (AMD EPYC, Intel Xeon).", "RPBE single point on a slab in our DFT code, with a search for lower electronic states, 2 runs (64 to 80 atoms): 12 to 19 s each on 16 vCPUs (AMD EPYC).", "searches for saddles and their ends with a learned potential, and not DFT (80 atoms): 37 s on one shared H100.", "rev-vdW-DF2 force constants of an adsorbate by finite differences in our DFT code, 3 runs (80 atoms): 272 to 514 s each on 16 vCPUs (AMD EPYC, Intel Xeon)."]}